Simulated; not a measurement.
{"formula": "Fr6PoO6", "space_group": "R-3", "property": "spin–orbit splittings at the band edges", "method": {"name": "r²SCAN with spin–orbit coupling", "program": "dft", "known_error": "In our tests on 11 semiconductors with no atom heavier than tellurium, r²SCAN's split-off energies were typically 5% under the measured ones (in Carrier and Wei, arXiv:cond-mat/0403409), while its gaps are usually too narrow, and its spin splittings have had only one test against measurement (Sakano et al., arXiv:1205.3005)."}, "notes": ["The bands, and so the gap, were made self-consistent with spin–orbit coupling, with no atom moved.", "The crystal has an inversion, which with time reversal keeps every level twofold, so no band's spins are split.", "The remaining notes are on the crystal's structure and ground state.", "Nearly all the compounds of Fr and Po from which the hull is built are copies of like elements' compounds, so a missing competing phase is likelier than usual."], "caution": "The crystal's structure or ground state is in some doubt; see the notes after the results.", "structure": {"cell": {"a": 10.752, "c": 9.966}, "sites": [["Fr", "18f", 0.046, 0.2424, 0.6677], ["Po", "3a", 0, 0, 0], ["O", "18f", 0.0242, 0.1696, 0.1209]], "relaxed_in": "r²SCAN+rVV10", "starting_structure": "a guess, made by putting other elements into another crystal's structure, with its cell estimated from like compounds, by learned potentials and a fit to DFT's volumes"}, "values": {"r²SCAN_gap_without_the_coupling_eV": 1.56, "r²SCAN_gap_with_the_coupling_eV": 1.56, "valence_top_at": "Γ", "conduction_bottom_at": "Γ", "valence_spin_splitting_meV": 0, "valence_spin_splitting_coefficient_α_eV_Å": 0, "conduction_spin_splitting_meV": 0, "conduction_spin_splitting_coefficient_α_eV_Å": 0}, "ground_state": {"method": "r²SCAN+rVV10", "program": "dft", "energy_above_hull_meV_per_atom": 0, "magnetic_order": "none"}, "notes_on_the_results": {"notes": ["Without the coupling, neither edge is a threefold level that lies clear of the other bands, so no split-off energy is given.", "The remaining notes are on the crystal's structure and ground state.", "Spin–orbit coupling narrows the gap in r²SCAN+rVV10 little, if at all. In our tests on such compounds of Pb, Bi or Po, that gap was typically 20 to 30% narrower than HSE06's, which may itself be too wide."]}, "run_times": {"this_property": ["r²SCAN single point, 2 runs (13 atoms): 34 s (128 k-points) and 35 s (54 k-points) on 4 vCPUs (Intel Xeon).", "r²SCAN single point with band energies, 2 runs (13 atoms, 54 k-points): 25 s (bands at 3 k-points) and 52 s (bands at 32 k-points) on 4 vCPUs (Intel Xeon).", "r²SCAN+SOC single point with band energies (13 atoms, 54 k-points, with a search for the band edges over many further k-points): 4.4 min on 16 vCPUs (Intel Xeon).", "Together these used 80 vCPU-minutes."]}}